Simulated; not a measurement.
{"formula": "SnGeS3", "space_group": "P2_1/c", "property": "relaxed structure and formation energy", "method": {"name": "r²SCAN+rVV10", "program": "dft", "known_error": "On layered crystals in our tests, it missed measured formation enthalpies by 0.08 eV per atom and volumes by 1.9% on average. Its competing phases and elements may have used any of our builds. Put on one zero, their energies agreed within 0.13 meV per atom in nine of ten, but about one magnetic run in fifty ended in another state."}, "notes": ["The values with spin–orbit coupling rest on a further run, with no atom moved. All the others leave it out.", "The hull is built from a list of measured and predicted phases of these elements, in the same method. Most of those were relaxed by a learned potential and then loosely by DFT, which in a few left the potential's cell as it was.", "A label such as S1 counts that element's sites, in the structure's order.", "The formation energy is relative to grey Sn, diamond Ge and orthorhombic S₈.", "The gap in r²SCAN+rVV10 is typically 20 to 30% too narrow, by our tests."], "caution": "Some of these results are doubtful; see the notes after them.", "values": {"formation_energy_eV_per_atom": -0.454, "energy_above_hull_meV_per_atom": 0, "cohesive_energy_eV_per_atom": 3.8, "band_gap_eV": 1.64, "gap_is_direct": false, "least_direct_gap_eV": 1.85, "density_g_per_cm3": 3.9, "volume_Å3_per_atom": 24.5, "magnetic_order": "none", "formation_energy_with_spin_orbit_eV_per_atom": -0.448, "band_gap_with_spin_orbit_eV": 1.64, "least_direct_gap_with_spin_orbit_eV": 1.84, "dimensions_of_bonding": 2, "is_polar": false, "nearest_neighbours_Å": {"Ge–S": 2.2, "Sn–S": 2.63}, "neighbours": {"Sn": "5 S at 2.63 to 2.93 Å", "Ge": "4 S (1 at 2.20, 1 at 2.21 and 2 at 2.25 Å) [GeS₄ tetrahedron, angles 102 to 120°]", "S1": "1 Ge at 2.20 Å and 3 Sn (1 at 2.88, 1 at 2.90 and 1 at 2.93 Å)", "S2": "1 Ge at 2.21 Å and 2 Sn at 2.63 and 2.88 Å", "S3": "2 Ge at 2.25 Å (103° apart)"}, "shortest_distances_of_other_pairs_Å": {"Ge–Ge": 3.52, "Sn–Ge": 3.52}, "lowest_mixture_of_other_formulas": [{"formula": "GeS2", "space_group": "I-42d", "share_of_atoms": 0.6, "formation_energy_eV_per_atom": -0.399, "structure_is_from": "the Materials Project"}, {"formula": "SnS", "space_group": "Pnma", "share_of_atoms": 0.4, "formation_energy_eV_per_atom": -0.522, "structure_is_from": "the Materials Project"}], "energy_above_that_mixture_meV_per_atom": -5}, "measured": ["Measured at an unlisted temperature: a = 7.270 Å, b = 10.197 Å, c = 6.846 Å and β = 105.34° (Sejkora et al., European Journal of Mineralogy, 2001; COD 9005509). The relaxed volume is 0.1% larger. In the measured cell, the relaxed fractional coordinates put every atom within 0.03 Å of its measured place.", "Measured: band gap 2.23 eV.", "Measured: density 3.879 g/cm³ (monoclinic, calculated from X-ray cell).", "Measured: volume 24.47 Å³/atom (diffraction)."], "structure": {"cell": {"a": 7.312, "b": 10.14, "c": 6.849, "beta": 105.2}, "sites": [["Sn", "4e", 0.1234, 0.0802, 0.2743], ["Ge", "4e", 0.3177, 0.7093, 0.4966], ["S", "4e", 0.0529, 0.6769, 0.9196], ["S", "4e", 0.2225, 0.5054, 0.415], ["S", "4e", 0.4907, 0.2159, 0.6873]], "relaxed_in": "r²SCAN+rVV10", "before_relaxation": {"source": "a measured one from the Crystallography Open Database", "space_group": "P2_1/c", "cell": {"a": 7.27, "b": 10.197, "c": 6.846, "beta": 105.34}, "sites": [["Sn", "4e", 0.1247, 0.0815, 0.2738], ["Ge", "4e", 0.3189, 0.7084, 0.4967], ["S", "4e", 0.0519, 0.6783, 0.9191], ["S", "4e", 0.2241, 0.5054, 0.4132], ["S", "4e", 0.4874, 0.2158, 0.6856]]}}, "notes_on_the_results": {"notes": ["DFT reaches this structure both by itself and after a learned potential has taken the relaxation's first steps. No distortion of lower symmetry was looked for, except any that an order of spins or orbitals brings, so the crystal may be unstable against one.", "Through its 5 S, Sn shares edges with 2 Sn and 1 Ge, and corners with 4 Sn (Sn–S–Sn 113 to 134°) and 3 Ge. Through its 4 S, Ge shares an edge with 1 Sn, and corners with 3 Sn and 2 Ge (Ge–S–Ge 103°).", "The strongest bonds, judged by their lengths, form layers, and the shortest contact between those is Sn–S at 3.56 Å.", "Learned potentials relaxed some other structures of this formula and put them higher, and DFT didn't calculate them, so one may still be lower.", "No moments survive from a start with parallel spins.", "The band gap is indirect, from the zone-boundary point k = (0.5, 0, 0) to Γ. The least direct gap lies at a point near k = (0.28, 0, 0.03). Here k is in the reciprocal axes of the conventional cell."]}, "run_times": {"relaxation_and_ground_state": ["r²SCAN+rVV10 single point, 2 runs (20 atoms, 20 k-points, spin-polarised): 9 to 11 s each on 16 vCPUs (AMD EPYC).", "r²SCAN+rVV10 single point (20 atoms, 12 k-points): 7 s on 4 vCPUs (AMD EPYC).", "r²SCAN+rVV10 relaxation, 4 runs (20 atoms): from 10 s (12 k-points, 5 steps) to 22 s (20 k-points, 12 steps) on 16 vCPUs (AMD EPYC), summing to 55 s.", "r²SCAN+rVV10 single point with band energies, 4 runs (20 atoms, 20 k-points): from 7 s (bands at 10 k-points) to 16 s (bands at 78 k-points) on 16 vCPUs (AMD EPYC), summing to 40 s.", "r²SCAN+rVV10+SOC single point with band energies (20 atoms, 12 k-points, bands at 15 k-points): 15 s on 16 vCPUs (AMD EPYC).", "Together these used 35 vCPU-minutes."]}}